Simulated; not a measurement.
{"formula": "Sr3O(CO4)", "space_group": "I4/mcm", "property": "point defect", "of": {"defect": "Yb on Sr's site", "site_is_one_of": [["Sr", "4a", 0, 0, 0.25], ["Sr", "8h", 0.1814, 0.6814, 0]]}, "method": {"name": "r²SCAN supercell at one k-point, searched from several starting structures in PBEsol, corrected for its size, and set against HSE06's band edges", "program": "VASP 6.6.1, with our DFT code for the band edges and the permittivity, and pydefect 0.10.1 for the correction", "known_error": "Levels of a 4f shell weren't checked against measurement, but in r²SCAN Eu's lay 1.1 and 2.9 eV nearer the valence band, in two crystals, than an empirical model of spectra puts them; formation energies were 0.5 eV off for Schottky and Frenkel pairs, nearly all in halides, and a like calculation of neutral oxygen vacancies was 0.8 eV off."}, "notes": ["Charges from +2 to −2 were calculated, in a supercell of 72 atoms whose images lie 9.6 Å apart. There, at one mean-value k-point, away from Γ, VASP relaxed 16 defect structures with PBEsol, and then, with r²SCAN, the best at each charge that the defect held. A relaxation stops, often at its first step in the second functional, once it is predicted to gain under 4 meV more in the first or 8 meV in the second, and that gain is counted. One that runs out of steps may have up to 50 meV left. The size correction (after Kumagai and Oba) uses a static permittivity of 13.6 to 17.1 by axis.", "An electron that might trap itself beside it wasn't sought. Only the nearest neighbours are listed, so longer bonds may be left out.", "The remaining notes are on the crystal's structure and ground state.", "The gap in r²SCAN is typically 20 to 30% too narrow, by our tests."], "caution": "Some of these results are doubtful; see the notes after them.", "structure": {"cell": {"a": 6.816, "c": 10.023}, "sites": [["Sr", "4a", 0, 0, 0.25], ["Sr", "8h", 0.1814, 0.6814, 0], ["C", "4b", 0, 0.5, 0.25], ["O", "4c", 0, 0, 0], ["O", "16l", 0.1182, 0.6182, 0.3328]], "relaxed_in": "r²SCAN", "starting_structure": "a guess, made by putting other elements into a known structure and scaling its cell"}, "values": {"stable_charges": null, "transition_levels": null, "formation_energy_with_fermi_level_at_valence_band_top_eV": null, "formation_energy_with_fermi_level_in_mid_gap_eV": null}, "ground_state": {"method": "r²SCAN", "program": "our DFT code", "energy_above_hull_meV_per_atom": 71, "magnetic_order": "none"}, "notes_on_the_results": {"notes": ["The band edges are HSE06's, by our DFT code, 6.6 eV apart. Aligned by the mean electrostatic potential, HSE06's valence-band top lies 0.80 eV below r²SCAN's, and its conduction-band bottom 0.37 eV above r²SCAN's, whose gap is 5.41 eV with the supercell's settings. Unless it is said below, a deep level stays put while those edges move, so its depth changes by that edge's shift.", "The defect's levels aren't settled, since at a charge of +2, +1 and −2 a run didn't finish or didn't settle.", "The study goes on without counting those runs of the defect, so none of the numbers below is settled. That leaves no calculated state at a charge of +2 and −2, though one there may be stable. It may lie far lower, so any formation energy below may be far too high, and any charge beyond those that were calculated is a guess. As the Fermi level rises through the gap, the defect's charge goes from +1 to 0, then −1. (+1/0) lies 5.05 eV above the valence-band top and 1.54 eV below the conduction-band bottom: its hole traps itself on a single Yb (one with 8 O neighbours). That comes from the closed shell's own orbital, counted from the band edge, which avoids the self-interaction that spreads such a carrier. This level moves with that edge, so HSE06's shift is no part of its depth. (0/−1) lies 6.22 eV above the valence-band top and 0.36 eV below the conduction-band bottom.", "At a charge of 0, it has 8 O at 2.45 to 2.60 Å, where Sr had 8 O at 2.50 to 2.68 Å. At a charge of −1, with one unpaired electron and 78% of the atoms' spin on three Sr, it has 8 O at 2.41 to 2.51 Å, where Sr had 8 O at 2.50 to 2.68 Å. At a charge of +1 the defect has the trapped hole. 99% of its orbital is on one Yb. The Yb's 8 bonds to O, of 2.45 to 2.60 Å, change by between −0.09 and +0.01 Å.", "Formation energy, not settled: −0.28 eV with the Fermi level in mid-gap (−3.58 eV at the valence-band top and 1.11 eV at the conduction-band bottom), under the conditions of growth that favour the defect most, with chemical potentials, counted from the elements at 0 K, of −3.97 eV for Yb and −2.77 eV for Sr, in equilibrium with elemental C, solid SrO from the Materials Project, solid SrCO₃ from the Materials Project and solid SrYb₂O₄ from the Materials Project. Where the energy is below zero, the defect would form until it had moved the Fermi level. These energies put the crystal 71 meV per atom above its competing phases of other formulas, so it is taken as level with them, which narrows the chemical potentials' range or fixes them.", "At a charge of +1 the defect can capture an electron from the conduction-band bottom, which frees 1.54 eV. Its luminescence isn't settled, since its levels aren't, so these numbers are only for information. The atoms then move, by 1.8 amu^½ Å in mass-weighted distance, and give 0.68 eV to phonons, so the emission peaks at 0.85 eV. Of that relaxation, 0.42 eV is the correction for the cell's size, mostly for the ions' polarisation beyond it. The motion and its forces are only those within the cell. By the forces that set off that motion, the phonons' mean energy is 60 meV, and so the Huang–Rhys factor is 11. That makes the band 0.48 eV wide at half its height in the cold, and 0.53 eV at 300 K. The two states' parabolas cross 0.27 eV up, which is the classical barrier to capture without light. Any error in HSE06's gap passes into these energies.", "At a charge of +2, +1, 0 and −2 at least one starting structure didn't settle, or rearranged the whole cell, and is left out. It didn't settle on every site, so a lower one may have been missed. Where Yb has a partly filled d or f shell, its levels are less sure, since r²SCAN misplaces such a shell. Spin–orbit coupling is left out, though it is strong in the f shell of Yb."]}, "run_times": {"this_property": ["Our DFT code, r²SCAN single point (18 atoms, 75 k-points): 6 s on 4 vCPUs (Intel Xeon).", "Our DFT code, HSE06 single point with band energies (18 atoms, 3×3×3 k-mesh, bands at 2 k-points): 27 s on 16 vCPUs (AMD EPYC).", "Our DFT code, r²SCAN single point with band energies (18 atoms, 75 k-points, bands at 4 k-points): 13 s on 4 vCPUs (Intel Xeon).", "Our DFT code, r²SCAN DFPT Γ-point phonons, permittivity and Born charges with their ground state (18 atoms, 75 k-points, further k-points of its own for the field's response): 41 s on 16 vCPUs (Intel Xeon).", "pydefect, finite-size charge corrections, 16 runs: 2 to 4 s each on 4 vCPUs, summing to 45 s.", "Its runs, timed or not, include those on the perfect crystal, and any on an element, but not those behind its hull of competing phases."]}}